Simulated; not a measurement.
{"formula": "Y12Co6Al", "space_group": "Im-3", "property": "magnetocrystalline anisotropy and orbital moments", "method": {"name": "r²SCAN with spin–orbit coupling, by second variation with a local stand-in for r²SCAN's exchange–correlation kernel in the spins' response", "program": "dft", "known_error": "We haven't tested its orbital moments against measurements."}, "notes": ["Orbital moments are means over a site's atoms, within atomic spheres, in second variation, and positive where parallel to the atom's spin.", "The finest k-mesh has 125 points, with 245 empty bands and a smearing of 0.1 eV.", "The remaining notes are on the crystal's structure and ground state.", "r²SCAN puts the magnetic metals Cr, Fe and Co too low in energy beside many of their compounds, so one that has been made can seem unstable, most of all where that element is among its competing phases.", "r²SCAN can give a metal moments that are too large, or that the real one lacks, and can choose the wrong order."], "structure": {"cell": {"a": 9.713}, "sites": [["Y", "24g", 0, 0.1905, 0.3006], ["Co", "12e", 0.1116, 0, 0.5], ["Al", "2a", 0, 0, 0]], "relaxed_in": "r²SCAN", "starting_structure": "a calculated one from the Alexandria database"}, "values": {"anisotropy_constant_MJ_per_m3": null, "orbital_moments_μB": {"spins along a": {"Y": -0.004, "Co": 0.047}}}, "ground_state": {"method": "r²SCAN", "program": "dft", "energy_above_hull_meV_per_atom": 19, "magnetic_order": "ferrimagnetic"}, "notes_on_the_results": {"notes": ["Spin–orbit coupling is added to the collinear state by second variation. In r²SCAN the spin moments within atomic spheres are Y −0.13, Co 1.05 μB.", "The crystal and its order are cubic, so to second order in the coupling no direction is favoured. The fourth-order constant that is left isn't calculated. In a metal it is usually some hundredths of a MJ/m³, but can be much more where an atom has a large orbital moment."]}, "run_times": {"this_property": ["r²SCAN single point with force-theorem magnetic anisotropy (19 atoms, 5×5×5 k-mesh, spin-polarised): 91 s on 16 vCPUs (Intel Xeon)."]}}